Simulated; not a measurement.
{"formula": "LaNi2Sn", "space_group": "Pmma", "property": "plasma frequency and Fermi velocity", "method": {"name": "r²SCAN", "program": "The DFT code and BoltzTraP2 26.3.1", "known_error": "In our tests on 28 metals, its plasma frequencies missed the measured ones by 13% in the median and were mostly too high, most of all in the magnets Fe and FeSn, at 1.7 and 2.6 times the measured."}, "notes": ["BoltzTraP2 interpolated the bands from 1449 irreducible k-points. The sums over the Fermi surface are at 300 K, without spin–orbit coupling. The plasma frequency is Drude's, unscreened. All electrons are taken to have one mean free path λ, which isn't calculated. Correlations that make electrons heavier are left out."], "caution": "The crystal's structure or ground state is in some doubt; see the notes after the results.", "values": {"plasma_frequency_eV": 3.56, "rms_fermi_velocity_1e5_m_per_s": 3.54, "resistivity_times_mean_free_path_1e-16_ohm_m2": 14.7, "lowest_plasma_frequency_eV": 3.06, "highest_plasma_frequency_eV": 4.17, "resistivity_times_mean_free_path_along_best_axis_1e-16_ohm_m2": 10.6, "resistivity_times_mean_free_path_along_worst_axis_1e-16_ohm_m2": 19.9}, "structure": {"cell": {"a": 5.36, "b": 4.102, "c": 7.195}, "sites": [["La", "2e", 0.25, 0, 0.2804], ["Ni", "2b", 0, 0.5, 0], ["Ni", "2e", 0.25, 0, 0.905], ["Sn", "2f", 0.25, 0.5, 0.6873]], "relaxed_in": "r²SCAN", "starting_structure": "a calculated one from the Alexandria database"}, "ground_state": {"method": "r²SCAN", "program": "dft", "energy_above_hull_meV_per_atom": 21, "magnetic_order": "none"}, "notes_on_the_results": {"notes": ["The plasma frequency is 4.17 eV along b, 3.34 along a and 3.06 along c, with a root mean square of 3.56. On their own k-mesh, these sums have 0.77 states per eV and atom at the Fermi level.", "The resistivity times λ is 10.6 × 10⁻¹⁶ Ω m² along b, 16.9 along a and 19.9 along c, with a harmonic mean of 14.7.", "The remaining notes are on the crystal's structure and ground state.", "Learned potentials relaxed some other structures of this formula and put them higher, and DFT didn't calculate them, so one may still be lower."]}, "run_times": {"this_property": ["r²SCAN single point with band energies (8 atoms, 280 k-points, bands at 96 k-points): 22 s on 4 vCPUs (AMD EPYC).", "r²SCAN single point with band energies, 7 runs (8 atoms, 280 k-points): from 9 s (bands at 230 k-points) to 21 s (bands at 555 k-points) on 16 vCPUs (AMD EPYC), summing to 1.9 min.", "BoltzTraP2, band interpolation and Boltzmann transport, 4 runs (8 atoms, 8 bands): from 3 s (96 irreducible k-points) to 13 s (1,449 irreducible k-points) on 4 vCPUs (AMD EPYC), summing to 23 s.", "Together these used 33 vCPU-minutes."]}}